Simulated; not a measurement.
{"material": "amorphous Si₇₉Mg₂₁ oxide", "family": "silicate glasses and oxynitrides", "design": {"base": "Si", "second": "Mg", "second_percent": 21, "third": null, "third_percent": 0, "fourth": null, "fourth_percent": 0, "nitrogen": 0}, "nominal_atomic_percent": {"Mg": 7.53, "O": 64.16, "Si": 28.32}, "method": "One cell of this glass, which learned potentials quenched from the melt and DFT then relaxed. One cell's values scatter about the glass's. Springs kept the hot anions from pairing. So fast a quench leaves more disorder than a real glass has, and the composition may really crystallise or unmix. VASP then calculated the cells in r²SCAN+rVV10 at one k-point, without spin. A cell counts as relaxed if no force is over 0.15 eV/Å. A learned potential proposes how the ions follow a strain or a field, and directions in which it slides are pinned. That can leave one cell's modulus a fifth too high. The moduli are Voigt's averages, an upper bound. Neighbours are counted within 1.32 times the cation's usual distance to its three nearest anions, and their means are over the cations. The mean bond length averages each kind of bond's median. The formation energy is from the elements' crystals and molecules, whose runs had their own cutoff and k-meshes, with no correction. The electrons' responses are plain r²SCAN's. The spectrum is of independent electrons on a finer mesh, with the empty bands raised by HSE06's shift. Tauc's line is fitted where α is 30,000 to 200,000 per cm, and no gap is given where it ends well below the cells' lowest transitions. The index is at 633 nm, from ε∞ in a finite field, with that spectrum's dispersion.", "check_against_measurements": {"summary": "Against measurements on dense films and bulk glasses of oxides and oxynitrides, this method's mean error, and its root-mean-square error in a change, were: density 1% low and 5% (45 cases); Young's modulus 18% low and 21% (29 cases); index 1% high and 3% (34 cases); dielectric constant κ 3% low and 37% (76 cases); Tauc gap 13% low and 23% (31 cases, and 1 with no value). Over amorphous materials of all sorts, they were 1% high and 2% for 50 bond lengths, and 1% high and 13% for 53 coordination numbers. No formation energy or thermal conductivity was compared.", "properties": {"density": {"bar": "met", "least_change_taken_as_resolved": "12%"}, "Young's modulus": {"bar": "missed, with an error in a change of 21% (23% among films), against a bar of 11% and 64% for predicting no change", "least_change_taken_as_resolved": "26%"}, "refractive index": {"bar": "missed, with an error in a change of 4.1% among films, against a bar of 3.5% and 19% for predicting no change", "least_change_taken_as_resolved": "7%"}, "dielectric constant κ": {"bar": "missed, with an error in a change of 37% (45% among films), against a bar of 15% and 90% for predicting no change", "least_change_taken_as_resolved": "57%"}, "Tauc gap": {"bar": "missed, with an error in a change of 23%, against a bar of 9% and 39% for predicting no change", "least_change_taken_as_resolved": "26%"}, "mean bond length": {"bar": "missed, with an error in a change of 2.7% among films, against a bar of 2% and 22% for predicting no change", "least_change_taken_as_resolved": "4%"}, "mean coordination number": {"bar": "missed, with an error in a change of 13% (15% among films), against a bar of 10% and 69% for predicting no change", "least_change_taken_as_resolved": "17%"}}}, "atoms_in_the_cell": {"Mg": 8, "O": 64, "Si": 28}, "density_g_per_cm3": 2.498, "youngs_modulus_gpa": 70.072, "mean_coordination": 4.167, "mean_bond_length_angstrom": 1.727, "formation_energy_ev_per_atom": -2.957, "static_dielectric_constant": 5.627, "refractive_index": 1.53, "tauc_gap_ev": 6.534, "bulk_modulus_gpa": 51.383, "shear_modulus_gpa": 27.529, "electronic_dielectric_constant": 2.312, "hse06_gap_between_levels_at_gamma_ev": 5.406, "failures": [], "structure_from_the_learned_potential": {"cubic_cell_side_angstrom": 11.056, "positions_angstrom": {"Mg": [[1.151, 9.819, 1.951], [3.95, 10.951, 7.712], [8.883, 9.747, 4.532], [5.0, 0.82, 2.008], [0.283, 0.454, 3.87], [0.489, 4.026, 9.379], [5.706, 9.484, 6.012], [3.136, 1.016, 4.764]], "O": [[9.53, 7.749, 10.739], [4.255, 9.794, 9.848], [2.877, 7.605, 9.565], [8.008, 8.582, 8.731], [8.777, 4.946, 5.701], [10.533, 4.995, 7.66], [8.509, 0.636, 7.549], [2.434, 3.788, 6.037], [0.409, 7.05, 9.0], [9.962, 6.82, 2.051], [5.591, 3.447, 5.995], [4.902, 5.733, 10.737], [7.141, 5.825, 3.95], [0.233, 0.506, 1.85], [0.585, 6.759, 4.013], [8.244, 10.033, 2.763], [4.603, 4.411, 3.9], [5.951, 8.43, 4.344], [9.844, 7.641, 7.085], [7.445, 9.215, 0.244], [7.095, 0.779, 9.713], [2.44, 0.32, 9.217], [10.41, 2.848, 1.217], [4.118, 3.39, 8.108], [7.294, 6.608, 10.276], [1.349, 1.918, 4.557], [5.883, 0.087, 7.388], [1.191, 6.565, 6.546], [0.039, 4.196, 5.105], [2.023, 4.185, 3.429], [3.044, 6.298, 4.595], [4.093, 10.363, 5.131], [2.048, 8.617, 5.254], [8.099, 2.982, 0.021], [5.38, 7.498, 8.876], [2.068, 10.639, 3.606], [7.447, 6.955, 6.502], [8.621, 4.456, 2.204], [6.088, 5.011, 8.382], [7.907, 9.416, 6.205], [6.117, 4.826, 1.716], [10.021, 0.269, 5.352], [9.11, 7.436, 4.458], [5.674, 9.926, 2.131], [0.452, 1.728, 10.3], [1.916, 5.1, 9.85], [6.974, 0.727, 1.185], [3.811, 0.731, 0.546], [4.704, 1.792, 3.836], [1.552, 2.681, 8.293], [5.55, 7.381, 1.806], [10.763, 9.127, 3.285], [9.858, 2.632, 6.764], [0.064, 0.579, 7.838], [3.611, 8.644, 3.081], [9.323, 0.678, 0.085], [6.873, 3.213, 3.682], [6.759, 2.56, 8.029], [3.571, 5.713, 1.953], [3.161, 1.363, 6.711], [9.969, 5.085, 11.054], [4.017, 9.029, 7.411], [0.905, 6.943, 0.379], [1.986, 9.806, 0.282]], "Si": [[5.243, 8.517, 2.944], [5.91, 6.142, 9.535], [8.022, 8.08, 10.279], [7.177, 4.601, 2.901], [2.866, 2.827, 7.264], [5.654, 3.639, 7.614], [10.372, 6.659, 0.507], [8.293, 8.215, 7.174], [7.233, 10.138, 1.586], [9.221, 3.866, 0.85], [3.287, 5.184, 3.449], [10.388, 7.574, 3.413], [3.128, 10.679, 10.695], [4.081, 8.456, 8.897], [3.005, 9.519, 4.317], [7.022, 0.951, 8.091], [9.881, 0.979, 6.798], [1.726, 7.058, 5.112], [1.113, 1.188, 8.901], [10.028, 4.148, 6.293], [5.415, 3.128, 4.413], [11.002, 6.631, 7.552], [5.029, 5.944, 1.277], [1.436, 3.482, 4.759], [7.855, 1.346, 10.988], [1.667, 6.65, 9.988], [8.085, 6.322, 5.149], [10.693, 1.344, 0.66]]}}, "structure_relaxed_by_dft": {"cubic_cell_side_angstrom": 11.005, "positions_angstrom": {"Mg": [[1.144, 9.773, 1.925], [3.884, 10.864, 7.444], [8.864, 9.711, 4.502], [4.965, 0.848, 1.976], [0.253, 0.459, 3.841], [0.474, 3.972, 9.378], [5.73, 9.403, 6.003], [3.083, 1.044, 4.697]], "O": [[9.525, 7.774, 10.712], [4.291, 9.693, 9.884], [2.917, 7.527, 9.567], [7.998, 8.588, 8.702], [8.657, 4.908, 5.758], [10.487, 4.96, 7.664], [8.48, 0.6, 7.561], [2.361, 3.835, 6.008], [0.441, 7.037, 8.986], [9.899, 6.787, 2.055], [5.568, 3.438, 5.951], [4.912, 5.7, 10.664], [7.082, 5.785, 3.948], [0.209, 0.497, 1.848], [0.589, 6.72, 4.006], [8.209, 10.003, 2.75], [4.553, 4.353, 3.852], [5.954, 8.398, 4.326], [9.805, 7.583, 7.071], [7.396, 9.192, 0.245], [7.016, 0.757, 9.682], [2.497, 0.287, 9.096], [10.392, 2.85, 1.133], [4.091, 3.428, 8.06], [7.319, 6.579, 10.231], [1.298, 1.935, 4.527], [5.849, 0.043, 7.33], [1.204, 6.509, 6.539], [10.961, 4.193, 5.075], [1.958, 4.204, 3.398], [3.051, 6.278, 4.575], [4.038, 10.331, 5.196], [2.009, 8.587, 5.26], [8.046, 2.992, 0.004], [5.42, 7.472, 8.824], [2.057, 10.602, 3.592], [7.375, 6.96, 6.501], [8.612, 4.42, 2.211], [6.122, 4.981, 8.328], [7.898, 9.39, 6.171], [6.107, 4.797, 1.696], [9.95, 0.273, 5.318], [9.063, 7.372, 4.468], [5.629, 9.9, 2.129], [0.484, 1.642, 10.232], [1.905, 5.042, 9.828], [6.931, 0.754, 1.195], [3.801, 0.763, 0.5], [4.678, 1.754, 3.798], [1.541, 2.661, 8.253], [5.534, 7.351, 1.792], [10.703, 9.089, 3.3], [9.804, 2.605, 6.778], [0.099, 0.529, 7.762], [3.598, 8.61, 3.106], [9.264, 0.685, 0.057], [6.852, 3.171, 3.656], [6.712, 2.515, 7.977], [3.55, 5.693, 1.919], [3.142, 1.426, 6.62], [9.912, 5.094, 10.984], [3.982, 8.942, 7.396], [0.928, 6.911, 0.418], [1.946, 9.813, 0.238]], "Si": [[5.227, 8.482, 2.933], [5.937, 6.111, 9.479], [8.011, 8.071, 10.243], [7.158, 4.568, 2.89], [2.835, 2.871, 7.218], [5.636, 3.624, 7.57], [10.337, 6.649, 0.517], [8.273, 8.195, 7.155], [7.187, 10.114, 1.581], [9.182, 3.867, 0.826], [3.254, 5.163, 3.415], [10.332, 7.528, 3.419], [3.142, 10.633, 10.609], [4.099, 8.402, 8.891], [2.977, 9.484, 4.335], [6.972, 0.908, 8.059], [9.831, 0.955, 6.779], [1.727, 7.019, 5.11], [1.149, 1.141, 8.824], [9.939, 4.126, 6.306], [5.389, 3.091, 4.378], [10.971, 6.587, 7.551], [5.016, 5.911, 1.254], [1.367, 3.504, 4.73], [7.795, 1.358, 10.93], [1.688, 6.597, 9.977], [8.008, 6.289, 5.16], [10.65, 1.321, 0.63]]}}, "run_times": ["melt and quench on the learned potential PET-MAD-S 1.6 (with VASP's single points, to correct its pressure), 6 runs (98 to 100 atoms): 4,690 to 6,564 s each on 4 vCPUs (AMD EPYC).", "r²SCAN+rVV10 relaxation in VASP, 6 runs (98 to 100 atoms): 191 to 337 s each on 16 vCPUs (AMD EPYC, Intel Xeon).", "r²SCAN response to a field in VASP, 4 runs (98 to 100 atoms): 860 to 1,513 s each on 16 vCPUs (AMD EPYC, Intel Xeon).", "r²SCAN+rVV10 force constants in VASP, 4 runs (98 to 100 atoms): 515 to 823 s each on 16 vCPUs (AMD EPYC).", "r²SCAN+rVV10 elastic constants in VASP, 6 runs (98 to 100 atoms): 565 to 1,025 s each on 16 vCPUs (AMD EPYC, Intel Xeon).", "HSE06 levels in VASP, 4 runs (98 to 100 atoms): 151 to 178 s each on 16 vCPUs (AMD EPYC).", "r²SCAN optical spectrum in VASP, 4 runs (98 to 100 atoms): 352 to 1,173 s each on 16 vCPUs (AMD EPYC, Intel Xeon).", "r²SCAN response to a field in VASP (again, by damped steps, as the Born charges had missed their sum rule), 2 runs (98 to 100 atoms): 1,898 to 2,546 s each on 16 vCPUs (AMD EPYC)."]}